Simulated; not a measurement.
{"formula": "(C12H10O4N2)Cl2", "space_group": "C2", "property": "Bader charges", "method": {"name": "r²SCAN+rVV10, with Bader's analysis of the density", "program": "our DFT code", "known_error": "In our tests on over 100 crystals, our DFT code's and VASP's mean charges of an element differed by 0.01 e in the median, and by about 0.3 e at most, in perchlorates, where our DFT code's match a calculation with all the electrons."}, "notes": ["Sites are numbered by element in the order of the structure's list, and are given only where an element's atoms differ by 0.05 e or more.", "A Bader charge is not an oxidation state: in a salt it's usually smaller, and in an alloy it also counts how the atoms share the space.", "Our own script averages the atoms' charges, and gives any maximum of the density on a bond between two like atoms of a non-metal or metalloid to those atoms.", "The remaining notes are on the crystal's structure and ground state.", "In a crystal of molecules, the gap in r²SCAN+rVV10 was typically 35 to 45% narrower than by G₀W₀ in our tests."], "structure": {"cell": {"a": 12.759, "b": 5.944, "c": 8.494, "beta": 99.13}, "sites": [["C", "4c", 0.0213, 0, 0.3049], ["C", "4c", 0.033, 0.1483, 0.4351], ["C", "4c", 0.057, 0.8134, 0.7096], ["C", "4c", 0.0808, 0.0361, 0.1849], ["C", "4c", 0.1036, 0.3276, 0.4369], ["C", "4c", 0.1572, 0.3612, 0.3101], ["H", "4c", 0.0786, 0.9258, 0.0833], ["H", "4c", 0.1075, 0.5594, 0.8406], ["H", "4c", 0.1155, 0.4454, 0.535], ["H", "4c", 0.1807, 0.243, 0.0882], ["H", "4c", 0.2093, 0.5027, 0.3001], ["O", "4c", 0.0549, 0.6871, 0.8372], ["O", "4c", 0.1162, 0.784, 0.6124], ["N", "4c", 0.1444, 0.2154, 0.1889], ["Cl", "4c", 0.1961, 0.2836, 0.8558]], "relaxed_in": "r²SCAN+rVV10", "starting_structure": "a measured one from the Crystallography Open Database"}, "values": {"mean_charges_e": {"C": 0.48, "H": 0.33, "O": -1.22, "N": -1.37, "Cl": -0.75}, "charges_of_unlike_sites_e": {"C1": 0.08, "C2": 0.03, "C3": 1.72, "C4": 0.53, "C5": 0.03, "C6": 0.51, "H1": 0.17, "H2": 0.63, "H3": 0.16, "H4": 0.53, "H5": 0.18}, "mean_basin_volumes_Å3": {"C": 8.9, "H": 3.9, "O": 17.0, "N": 13.8, "Cl": 34.1}}, "ground_state": {"method": "r²SCAN+rVV10", "program": "our DFT code", "energy_above_hull_meV_per_atom": 206, "magnetic_order": "none"}, "notes_on_the_results": {"notes": ["The basins leave out 3% of the cell, where the density is under 0.001 electrons per bohr³."]}, "run_times": {"this_property": ["Our DFT code, r²SCAN+rVV10 single point with Bader charges (30 atoms, 162 k-points): 27 s on 16 vCPUs (AMD EPYC)."]}}